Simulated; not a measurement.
{"formula": "C14H18O3", "space_group": "P1", "property": "effective masses", "method": {"name": "r²SCAN+rVV10 without spin–orbit coupling or phonons, as the bare bands' conductivity masses, averaged over each edge's carriers at 300 K", "program": "The DFT code and BoltzTraP2 26.3.1"}, "notes": ["A carrier's mass is the harmonic mean over directions.", "The distance to the next band is the least at one k-point, among the states within 0.1 eV of the edge.", "A density-of-states mass gives the effective density of states at 300 K, and can lie under the conductivity mass where a band isn't parabolic.", "Values are capped at 50 mₑ. A heavier mass is only rough, and the interpolation's noise can make it far too light.", "Coordinates of k are in the reciprocal axes of the conventional cell.", "The remaining notes are on the crystal's structure and ground state.", "In a crystal of molecules, the gap in r²SCAN+rVV10 was typically 35 to 45% narrower than by G₀W₀ in our tests."], "caution": "Some of these results are doubtful; see the notes after them.", "values": {"electron_mass_mₑ": 7.2, "electron_masses_by_direction_mₑ": {"at 4° from the normal to the bc plane": 4.0, "at 10° from b": 8.0, "at 7° from c": 24}, "electron_density_of_states_mass_mₑ": 7.5, "effective_density_of_conduction_states_at_300_K_per_cm3": 5.2e+20, "conduction_bottom_at": "near k = (0.13, 0.17, 0.21)", "distance_to_the_next_conduction_band_eV": 0.1, "hole_mass_mₑ": 42, "hole_masses_by_direction_mₑ": {"at 9° from b": 23, "at 21° from the normal to the bc plane": "over 50", "at 17° from the normal to the ab plane": "over 50"}, "hole_density_of_states_mass_mₑ": 16, "effective_density_of_valence_states_at_300_K_per_cm3": 1.5e+21, "valence_top_at": "near k = (0.18, 0.32, −0.03)", "distance_to_the_next_valence_band_eV": 0.07}, "structure": {"cell": {"a": 7.711, "b": 7.646, "c": 11.299, "alpha": 74.4, "beta": 87.43, "gamma": 66.06}, "sites": [["C", "1a", 0, 0, 0], ["C", "1a", -0.0002, 0.2603, 0.0805], ["C", "1a", 0.1071, 0.8589, 0.1054], ["C", "1a", 0.1118, 0.1201, 0.1847], ["C", "1a", 0.1621, 0.9186, 0.1979], ["C", "1a", 0.184, 0.1903, 0.2767], ["C", "1a", 0.2118, 0.4303, 0.611], ["C", "1a", 0.2269, 0.4118, 0.7462], ["C", "1a", 0.3217, 0.5589, 0.5551], ["C", "1a", 0.3443, 0.4854, 0.7747], ["C", "1a", 0.385, 0.1837, 0.253], ["C", "1a", 0.4089, 0.2853, 0.123], ["C", "1a", 0.4133, 0.8629, 0.8484], ["C", "1a", 0.4274, 0.7701, 0.6509], ["C", "1a", 0.4371, 0.2974, 0.3299], ["C", "1a", 0.4361, 0.5606, 0.6636], ["C", "1a", 0.5036, 0.3982, 0.1208], ["C", "1a", 0.4977, 0.8741, 0.9508], ["C", "1a", 0.523, 0.7837, 0.7591], ["C", "1a", 0.5501, 0.4023, 0.2472], ["C", "1a", 0.6837, 0.2305, 0.6841], ["C", "1a", 0.7061, 0.9262, 0.2893], ["C", "1a", 0.6941, 0.8055, 0.9642], ["C", "1a", 0.7204, 0.7181, 0.7721], ["C", "1a", 0.8105, 0.7036, 0.3169], ["C", "1a", 0.805, 0.7287, 0.8743], ["C", "1a", 0.8756, 0.1445, 0.634], ["C", "1a", 0.9435, 0.2015, 0.9881], ["H", "1a", 0.0656, 0.1302, 0.4351], ["H", "1a", 0.0642, 0.4982, 0.5725], ["H", "1a", 0.0897, 0.3474, 0.2658], ["H", "1a", 0.1508, 0.7016, 0.1143], ["H", "1a", 0.1519, 0.3419, 0.8126], ["H", "1a", 0.2216, 0.7111, 0.5102], ["H", "1a", 0.2463, 0.8104, 0.2802], ["H", "1a", 0.2746, 0.2824, 0.5945], ["H", "1a", 0.2598, 0.9164, 0.8379], ["H", "1a", 0.276, 0.8692, 0.6444], ["H", "1a", 0.3044, 0.4084, 0.3497], ["H", "1a", 0.3674, 0.2528, 0.0439], ["H", "1a", 0.3812, 0.4835, 0.8666], ["H", "1a", 0.4176, 0.5059, 0.4864], ["H", "1a", 0.4028, 0.9216, 0.478], ["H", "1a", 0.4106, 0.9346, 0.0201], ["H", "1a", 0.5111, 0.5537, 0.2538], ["H", "1a", 0.5124, 0.2003, 0.4183], ["H", "1a", 0.5473, 0.477, 0.0386], ["H", "1a", 0.5801, 0.208, 0.6334], ["H", "1a", 0.7039, 0.3232, 0.2714], ["H", "1a", 0.6881, 0.1528, 0.7816], ["H", "1a", 0.6769, 0.6837, 0.4736], ["H", "1a", 0.7483, 0.9968, 0.2017], ["H", "1a", 0.7626, 0.652, 0.248], ["H", "1a", 0.7453, 0.9765, 0.3624], ["H", "1a", 0.7601, 0.815, 0.0435], ["H", "1a", 0.8063, 0.6586, 0.702], ["H", "1a", 0.8273, 0.363, 0.4812], ["H", "1a", 0.8555, 0.3124, 0.9076], ["H", "1a", 0.925, -0.0173, 0.6566], ["H", "1a", 0.9624, 0.6683, 0.3089], ["H", "1a", 0.9588, 0.6757, 0.8836], ["H", "1a", 0.9563, 0.4174, 0.0717], ["H", "1a", 0.9586, 0.9535, 0.9275], ["H", "1a", 0.9784, 0.1793, 0.6771], ["O", "1a", 0.1907, 0.0776, 0.4], ["O", "1a", 0.5083, 0.8339, 0.5409], ["O", "1a", 0.5076, 0.9742, 0.283], ["O", "1a", 0.6358, 0.4362, 0.6681], ["O", "1a", 0.7883, 0.5997, 0.4372], ["O", "1a", 0.8657, 0.2167, 0.5033]], "relaxed_in": "r²SCAN+rVV10", "starting_structure": "a measured one from the Crystallography Open Database"}, "ground_state": {"method": "r²SCAN+rVV10", "program": "dft", "energy_above_hull_meV_per_atom": 181, "magnetic_order": "none"}, "notes_on_the_results": {"notes": ["Holes, whose edge lies at a point near k = (0.18, 0.32, −0.03): 23.0 mₑ at 9° from b, 56 at 21° from the normal to the bc plane and 95 at 17° from the normal to the ab plane, with a harmonic mean of 41.8. Their density-of-states mass, with all bands and valleys, is 15.5 mₑ. At the edge's own wavevector, the next band lies 0.16 eV lower. Among the states within 0.1 eV of the edge, that vertical distance falls to about 0.07 eV.", "HSE06 puts the valence top near k = (0.13, 0.17, 0.21), so the holes' masses may differ from these.", "The remaining notes are on the crystal's structure and ground state.", "Its volume ends 6% smaller than in the measured structure from which it began. The calculation leaves out thermal and zero-point expansion."], "on_the_method": {"known_error": "We have no test on crystals of molecules or on bands as narrow as its electrons' and holes', whose masses depend strongly on the functional, and whose real carriers often hop as small polarons."}}, "run_times": {"this_property": ["r²SCAN+rVV10 single point with band energies, 6 runs (70 atoms, 18 k-points): from 17 s (bands at 2 k-points) to 3.5 min (bands at 320 k-points) on 16 vCPUs (Intel Xeon), summing to 9.9 min.", "BoltzTraP2, band interpolation and Boltzmann transport (70 atoms, 11 bands, 362 irreducible k-points): 7 s on 4 vCPUs (AMD EPYC).", "Together these used 2.6 vCPU-hours."]}}